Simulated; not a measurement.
{"formula": "MoSeS", "space_group": "P-6m2", "property": "Pockels effect", "method": {"name": "r²SCAN perturbation theory for χ⁽²⁾, the Raman tensors and the Born charges, and r²SCAN+rVV10 finite displacements for the vibrations at Γ, in a clamped cell at 0 K and at low optical frequency", "program": "The DFT code, with our own scripts for combining those by Veithen, Gonze and Ghosez's formula", "known_error": "In our tests on three crystals whose gaps in r²SCAN are under 1.5 eV, CdSe's r was 0.9 times the measured one, GaAs's 1.4 times, and CuCl's had the wrong sign."}, "notes": ["r is in Voigt's notation, with x along a and z along c. Symmetry gives the entries that aren't listed, and all change sign in the inverted crystal.", "Each largest value is over all polarisations of the light and directions of the field. The field's sense, which isn't given, is the one that makes r positive, and its parts' signs follow that.", "A field E changes the refractive index n by −n³rE/2."], "caution": "The crystal's structure or ground state is in some doubt; see the notes after the results.", "values": {"largest_r_pm_per_V": 0.18, "largest_n3r_pm_per_V": 11.2, "largest_n3r_over_the_permittivity_along_the_field_pm_per_V": 0.72, "of_the_largest_r": {"light_polarised": "along a", "field": "at θ = 90° from z and φ = 90° from x", "electrons_part_pm_per_V": 0.18, "ions_part_pm_per_V": 0.0, "clamped_permittivity_along_the_field": 15.8, "vibrations_that_give_most": [{"frequency_cm-1": 292, "part_pm_per_V": -0.05, "kinetic_energy": "62% on Mo and 38% on Se"}, {"frequency_cm-1": 372, "part_pm_per_V": 0.05, "kinetic_energy": "60% on S and 40% on Mo"}]}, "of_the_largest_n3r_over_the_permittivity": {"light_polarised": "along a", "field": "at θ = 56° from z and φ = −90° from x", "refractive_index": 3.94, "r_pm_per_V": 0.15, "electrons_part_pm_per_V": 0.15, "ions_part_pm_per_V": 0.0, "clamped_permittivity_along_the_field": 12.9, "vibrations_that_give_most": [{"frequency_cm-1": 292, "part_pm_per_V": -0.05, "kinetic_energy": "62% on Mo and 38% on Se"}, {"frequency_cm-1": 372, "part_pm_per_V": 0.04, "kinetic_energy": "60% on S and 40% on Mo"}]}, "r_pm_per_V": {"r22": 0.18}, "electrons_parts_pm_per_V": {"r22": 0.18}, "ions_parts_pm_per_V": {"r22": 0.0}, "refractive_indices_for_light_polarised": {"across c": 3.94, "along c": 2.525}}, "structure": {"cell": {"a": 3.237, "c": 12.766}, "sites": [["Mo", "1a", 0, 0, 0], ["Mo", "1d", "1/3", "2/3", 0.5], ["Se", "2g", 0, 0, 0.3683], ["S", "2h", "1/3", "2/3", 0.1204]], "relaxed_in": "r²SCAN+rVV10", "starting_structure": "a calculated one from the Alexandria database"}, "ground_state": {"method": "r²SCAN+rVV10", "program": "dft", "energy_above_hull_meV_per_atom": 13, "magnetic_order": "none"}, "notes_on_the_results": {"notes": ["The electrons' response keeps r²SCAN's own gap, which is about 0.9 eV on its k-mesh, though a mesh can miss the band edges. The cell is clamped, as above its acoustic resonances, so the part that a piezoelectric strain adds is left out.", "The product n³r is largest for about the same light and field as r.", "The remaining notes are on the crystal's structure and ground state.", "At its size, the gap in r²SCAN+rVV10 is typically 20 to 40% too narrow, by our tests, and can be under half the real one."]}, "run_times": {"this_property": ["r²SCAN DFPT Raman tensors and χ⁽²⁾ with their ground state (6 atoms, 98 k-points, 676-point k-mesh for the density and further k-points of its own for the field's response): 79 s on 16 vCPUs (AMD EPYC).", "r²SCAN+rVV10 finite-difference Γ-point phonons with their ground state (6 atoms, 300 k-points): 35 s on 16 vCPUs (AMD EPYC).", "r²SCAN DFPT permittivity and Born charges with their ground state (6 atoms, 300 k-points, further k-points of its own for the field's response): 13 s on 16 vCPUs (AMD EPYC).", "Together these used 34 vCPU-minutes."]}}